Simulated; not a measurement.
{"series": "Core levels of bixbyite In₂O₃(111)", "what_changes": "how the surface is ended", "about": "These values are gathered from the members' own records, and the series may have further members that aren't given here. A pair of members is compared in the methods that have both. The methods disagree on it if two put it in opposite orders, each by more than any stated margin, and it's otherwise too close to tell if one is within that margin. Signs are counted likewise. A percentage is null where the mean size is within the margin. Agreement between methods doesn't show that they're right.", "quantities": [{"quantity": "shift from the substrate's own line, of a top atom of the substrate's anion, in eV", "methods_and_checks": ["Plane-wave PAW DFT in VASP 6.6.1, as the difference of total energies with and without a core hole, corrected on a surface for the hole's periodic images. Each functional takes the same structure, which r²SCAN+rVV10 in our DFT code relaxed, mostly from a learned potential's proposal. Each element's binding energies are tied to one measured line, so the functionals' agreement on their size shows little, and it's their changes between members that test them. The runs have a frozen core, and on our test molecules r²SCAN's 2p shifts of Al, Si, P and S were on average 6 to 7% larger than all-electron PySCF's, by up to 0.6 eV, and some metals' were off by as large a share or more. A small shift whose initial- and final-state parts nearly cancel can be off by a larger one. A member with unlike atoms of an element gives the sort that its note names. Unless the quantity names an element, that atom can be of another element from one member to the next, as the one that binds comes first. Outside metals each face has its own zero, its vacuum level, so a change of binding energy between faces includes that of their potentials, and spectra wouldn't show it as it stands. Members can differ in their site and coverage, and their own records have the known errors."], "members": [{"member": "bare bixbyite In₂O₃(111)", "note": "1s of O bonded to 3 In; only the highest 3 of the 12 such atoms", "r²SCAN": -0.83, "HSE06": -0.85, "PBEsol": -0.72}, {"member": "fluorinated bixbyite In₂O₃(111), with 3.4 bridging F per nm²", "note": "1s of O bonded to 3 In; its sort is unchecked against measurements", "r²SCAN": -0.14, "HSE06": -0.14, "PBEsol": -0.13}, {"member": "fluorinated bixbyite In₂O₃(111), with 10.1 F per nm²", "note": "1s of O bonded to 3 In; its sort is unchecked against measurements", "r²SCAN": 0.03, "HSE06": 0.01, "PBEsol": 0.03}, {"member": "hydroxylated bixbyite In₂O₃(111), with 3.4 bridging OH per nm²", "note": "1s of O bonded to H and 2 In", "r²SCAN": 1.52, "HSE06": 1.52, "PBEsol": 1.35}], "agreement": {"margin": 0.1, "all methods": {"on_each_member's_sign": {"agree": 3, "disagree": 0, "too_close_to_tell": 1}, "on_each_pair's_order": {"agree": 6, "disagree": 0}}, "HSE06 against r²SCAN": {"on_each_member's_sign": {"agree": 3, "disagree": 0, "too_close_to_tell": 1}, "on_each_pair's_order": {"agree": 6, "disagree": 0}, "mean_difference": -0.01, "mean_absolute_difference_as_percent_of_the_mean_size": 1.6, "mean_absolute_difference_in_changes_between_members_as_percent_of_their_mean_size": 1.1}, "PBEsol against r²SCAN": {"on_each_member's_sign": {"agree": 3, "disagree": 0, "too_close_to_tell": 1}, "on_each_pair's_order": {"agree": 6, "disagree": 0}, "mean_difference": -0.0125, "mean_absolute_difference_as_percent_of_the_mean_size": 11.5, "mean_absolute_difference_in_changes_between_members_as_percent_of_their_mean_size": 11.8}}}, {"quantity": "shift from the substrate's own line, of a top atom of the substrate's cation, metal or semiconductor, in eV", "methods_and_checks": ["Plane-wave PAW DFT in VASP 6.6.1, as the difference of total energies with and without a core hole, corrected on a surface for the hole's periodic images. Each functional takes the same structure, which r²SCAN+rVV10 in our DFT code relaxed, mostly from a learned potential's proposal. Each element's binding energies are tied to one measured line, so the functionals' agreement on their size shows little, and it's their changes between members that test them. The runs have a frozen core, and on our test molecules r²SCAN's 2p shifts of Al, Si, P and S were on average 6 to 7% larger than all-electron PySCF's, by up to 0.6 eV, and some metals' were off by as large a share or more. A small shift whose initial- and final-state parts nearly cancel can be off by a larger one. A member with unlike atoms of an element gives the sort that its note names. Unless the quantity names an element, that atom can be of another element from one member to the next, as the one that binds comes first. Outside metals each face has its own zero, its vacuum level, so a change of binding energy between faces includes that of their potentials, and spectra wouldn't show it as it stands. Members can differ in their site and coverage, and their own records have the known errors."], "members": [{"member": "bare bixbyite In₂O₃(111)", "note": "3d5/2 of In bonded to 6 O; the mean of 1 at -0.51 and 3 at -0.18 in r²SCAN", "r²SCAN": -0.27, "HSE06": -0.29, "PBEsol": -0.22}, {"member": "fluorinated bixbyite In₂O₃(111), with 3.4 bridging F per nm²", "note": "3d5/2 of In bonded to 4 O and 2 F; its sort is unchecked against measurements", "r²SCAN": 0.55, "HSE06": 0.57, "PBEsol": 0.51}, {"member": "fluorinated bixbyite In₂O₃(111), with 10.1 F per nm²", "note": "3d5/2 of In bonded to 4 F and 2 O; its sort is unchecked against measurements", "r²SCAN": 1.15, "HSE06": 1.21, "PBEsol": 1.02}, {"member": "hydroxylated bixbyite In₂O₃(111), with 3.4 bridging OH per nm²", "note": "3d5/2 of In bonded to 6 O", "r²SCAN": 0.42, "HSE06": 0.44, "PBEsol": 0.39}], "agreement": {"margin": 0.1, "all methods": {"on_each_member's_sign": {"agree": 4, "disagree": 0}, "on_each_pair's_order": {"agree": 6, "disagree": 0}}, "HSE06 against r²SCAN": {"on_each_member's_sign": {"agree": 4, "disagree": 0}, "on_each_pair's_order": {"agree": 6, "disagree": 0}, "mean_difference": 0.02, "mean_absolute_difference_as_percent_of_the_mean_size": 5.0, "mean_absolute_difference_in_changes_between_members_as_percent_of_their_mean_size": 5.5}, "PBEsol against r²SCAN": {"on_each_member's_sign": {"agree": 4, "disagree": 0}, "on_each_pair's_order": {"agree": 6, "disagree": 0}, "mean_difference": -0.0375, "mean_absolute_difference_as_percent_of_the_mean_size": 10.5, "mean_absolute_difference_in_changes_between_members_as_percent_of_their_mean_size": 12.5}}}, {"quantity": "F 1s binding energy from the clean face's vacuum level, in eV", "methods_and_checks": ["Plane-wave PAW DFT in VASP 6.6.1, as the difference of total energies with and without a core hole, corrected on a surface for the hole's periodic images. Each functional takes the same structure, which r²SCAN+rVV10 in our DFT code relaxed, mostly from a learned potential's proposal. Each element's binding energies are tied to one measured line, so the functionals' agreement on their size shows little, and it's their changes between members that test them. The runs have a frozen core, and on our test molecules r²SCAN's 2p shifts of Al, Si, P and S were on average 6 to 7% larger than all-electron PySCF's, by up to 0.6 eV, and some metals' were off by as large a share or more. A small shift whose initial- and final-state parts nearly cancel can be off by a larger one. A member with unlike atoms of an element gives the sort that its note names. Unless the quantity names an element, that atom can be of another element from one member to the next, as the one that binds comes first. Outside metals each face has its own zero, its vacuum level, so a change of binding energy between faces includes that of their potentials, and spectra wouldn't show it as it stands. Members can differ in their site and coverage, and their own records have the known errors."], "members": [{"member": "fluorinated bixbyite In₂O₃(111), with 3.4 bridging F per nm²", "note": "1s of F bonded to 2 In; the mean of 3 at 689.28 and 3 at 690.41 in r²SCAN; its sort is unchecked against measurements", "r²SCAN": 689.85, "HSE06": 689.76, "PBEsol": 689.78}, {"member": "fluorinated bixbyite In₂O₃(111), with 10.1 F per nm²", "note": "1s of F bonded to In; its sort is unchecked against measurements", "r²SCAN": 688.7, "HSE06": 688.62, "PBEsol": 688.73}], "agreement": {"margin": 0.1, "all methods": {"on_each_member's_sign": {"agree": 2, "disagree": 0}, "on_each_pair's_order": {"agree": 1, "disagree": 0}}, "HSE06 against r²SCAN": {"on_each_member's_sign": {"agree": 2, "disagree": 0}, "on_each_pair's_order": {"agree": 1, "disagree": 0}, "mean_difference": -0.085, "mean_absolute_difference_as_percent_of_the_mean_size": 0.0, "mean_absolute_difference_in_changes_between_members_as_percent_of_their_mean_size": 0.9}, "PBEsol against r²SCAN": {"on_each_member's_sign": {"agree": 2, "disagree": 0}, "on_each_pair's_order": {"agree": 1, "disagree": 0}, "mean_difference": -0.02, "mean_absolute_difference_as_percent_of_the_mean_size": 0.0, "mean_absolute_difference_in_changes_between_members_as_percent_of_their_mean_size": 8.7}}}]}